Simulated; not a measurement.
{"formula": "Zr3GeO8", "space_group": "I-42m", "property": "Raman spectrum", "method": {"name": "harmonic modes at Γ, from force constants, Born charges and Raman tensors by perturbation theory in r²SCAN, with Placzek's formula for a powder's areas at 532 nm and 300 K, off resonance", "program": "The DFT code, with our own scripts for the modes, their symmetries and their areas", "known_error": "In our tests on 40 insulators, half of 110 measured Raman lines were met within 1.4%, and nine in ten within 7%; the line of largest area was the one that is measured strongest in 8 of 10 crystals (whose spectra we took from memory), and no efficiency was set against a measured one."}, "notes": ["Strongest means of largest area. Widths aren't calculated, and a narrow line may stand taller.", "Only a few kinds of bond are examined in naming a mode's motion, so it may also stretch others.", "The remaining notes are on the crystal's structure and ground state.", "The gap in r²SCAN is typically 20 to 30% too narrow, by our tests."], "structure": {"cell": {"a": 5.015, "c": 10.493}, "sites": [["Zr", "2a", 0, 0, 0], ["Zr", "4d", 0, 0.5, 0.25], ["Ge", "2b", 0, 0, 0.5], ["O", "8i", 0.1961, 0.1961, 0.1598], ["O", "8i", 0.2132, 0.2132, 0.4113]], "relaxed_in": "r²SCAN", "starting_structure": "a measured one from the Crystallography Open Database"}, "values": {"lines_allowed_by_symmetry": 22, "strongest_line_cm-1": 332, "strongest_line_percent_of_area": 22, "strongest_line_efficiency_1e-9_per_cm_per_sr": 130, "total_efficiency_1e-9_per_cm_per_sr": 600, "lines": [{"frequency_cm-1": 134, "symmetry": "B1", "area_percent_of_strongest": 1, "kinetic_energy_and_motion": "Zr 86%"}, {"frequency_cm-1": 138, "symmetry": "E", "area_percent_of_strongest": 4, "kinetic_energy_and_motion": "Zr 59%, O 36%"}, {"frequency_cm-1": 196, "symmetry": "B2", "area_percent_of_strongest": 1, "kinetic_energy_and_motion": "Ge 58%, Zr 30%"}, {"frequency_cm-1": 209, "symmetry": "E", "area_percent_of_strongest": "<1", "kinetic_energy_and_motion": "O 57%, Ge 24%, Zr 20%"}, {"frequency_cm-1": 254, "symmetry": "E", "area_percent_of_strongest": 3, "kinetic_energy_and_motion": "Zr 54%, Ge 23%, O 22%"}, {"frequency_cm-1": 267, "symmetry": "E", "area_percent_of_strongest": 5, "kinetic_energy_and_motion": "Zr 82%"}, {"frequency_cm-1": 269, "symmetry": "B2", "area_percent_of_strongest": 1, "kinetic_energy_and_motion": "O 84%, Zr 15%"}, {"frequency_cm-1": 306, "symmetry": "B2", "area_percent_of_strongest": 22, "kinetic_energy_and_motion": "Zr 86%"}, {"frequency_cm-1": 332, "symmetry": "A1", "area_percent_of_strongest": 100, "kinetic_energy_and_motion": "O 100%"}, {"frequency_cm-1": 352, "symmetry": "B1", "area_percent_of_strongest": 15, "kinetic_energy_and_motion": "O 87%; bends GeO₄ groups"}, {"frequency_cm-1": 359, "symmetry": "A1", "area_percent_of_strongest": 36, "kinetic_energy_and_motion": "O 100%"}, {"frequency_cm-1": 377, "symmetry": "E", "area_percent_of_strongest": 13, "kinetic_energy_and_motion": "O 90%; turns GeO₄ groups"}, {"frequency_cm-1": 420, "symmetry": "E", "area_percent_of_strongest": 6, "kinetic_energy_and_motion": "O 81%; bends GeO₄ groups"}, {"frequency_cm-1": 473, "symmetry": "B2", "area_percent_of_strongest": 18, "kinetic_energy_and_motion": "O 84%; stretches Zr–O"}, {"frequency_cm-1": 492, "symmetry": "E", "area_percent_of_strongest": 41, "kinetic_energy_and_motion": "O 92%; stretches Zr–O"}, {"frequency_cm-1": 545, "symmetry": "E", "area_percent_of_strongest": 65, "kinetic_energy_and_motion": "O 90%; stretches Zr–O"}, {"frequency_cm-1": 559, "symmetry": "B2", "area_percent_of_strongest": 33, "kinetic_energy_and_motion": "O 93%; stretches Zr–O"}, {"frequency_cm-1": 582, "symmetry": "B1", "area_percent_of_strongest": 20, "kinetic_energy_and_motion": "O 99%; stretches Zr–O"}, {"frequency_cm-1": 656, "symmetry": "A1", "area_percent_of_strongest": 6, "kinetic_energy_and_motion": "O 100%; stretches Zr–O"}, {"frequency_cm-1": 721, "symmetry": "B2", "area_percent_of_strongest": 6, "kinetic_energy_and_motion": "O 90%; stretches Ge–O antisymmetrically"}, {"frequency_cm-1": 745, "symmetry": "E", "area_percent_of_strongest": 3, "kinetic_energy_and_motion": "O 90%; stretches Ge–O antisymmetrically"}, {"frequency_cm-1": 763, "symmetry": "A1", "area_percent_of_strongest": 47, "kinetic_energy_and_motion": "O 100%; stretches Ge–O symmetrically"}], "optical_modes_by_where_symmetry_allows_them": {"Raman": "4A1 + 3B1", "Raman and infrared": "6B2 + 9E", "neither Raman nor infrared": "2A2"}, "mean_electronic_permittivity": 4.78}, "ground_state": {"method": "r²SCAN", "program": "dft", "energy_above_hull_meV_per_atom": 2, "magnetic_order": "none"}, "notes_on_the_results": {"notes": ["In the vibration at 332 cm⁻¹, with the largest move of an atom taken as 0.1 Å, the first-order changes of length include +0.02 Å for Ge–O (1.78 Å long) and −0.02 to +0.05 Å for Zr–O (2.05 to 2.24 Å long, and changing most at 2.24).", "Polar modes are given at their transverse frequencies, with only the Raman area that is scattered within about 15 cm⁻¹ of those. Their longitudinal and oblique waves scatter at other frequencies, up to 798 cm⁻¹, and are left out of the lines, the total and the shares.", "A separate calculation of its harmonic spectrum, by frozen waves, found no imaginary mode at its own wavevectors."]}, "run_times": {"this_property": ["r²SCAN DFPT Γ-point phonons, permittivity and Born charges with their ground state (12 atoms, 75 k-points, further k-points of its own for the field's response): 77 s on 4 vCPUs (Intel Xeon Platinum 8488C).", "r²SCAN DFPT Raman tensors and χ⁽²⁾ with their ground state (12 atoms, 3×3×3 k-mesh, 4×4×4 k-mesh for the density and further k-points of its own for the field's response): 28 s on 16 vCPUs (AMD EPYC).", "Together these used 13 vCPU-minutes."]}}